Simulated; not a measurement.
{"step": "Ni(acac)2* → Ni(CH3C(O)CHC(CH2)O)(acac)* + H*", "covered_by": "I*, 6 in the cell, or 3.9 a nm²", "abbreviations": {"acac": "acetylacetonate, C5H7O2"}, "face": "NiSi(111)", "about": "Part of a network of reactions for the thermal atomic layer deposition of NiSi on itself. The slab was cut from the crystal at rev-vdW-DF2's lattice (a = 5.156, b = 3.364, c = 5.600 Å), and is 8.2 Å thick, with its lowest 57% of atoms held and Ni and Si outermost. In rev-vdW-DF2 it had the lowest surface energy, by only 1 to 3%, of 39 endings of 9 low-index faces that aren't polar, each in its smallest cell, at chemical potentials midway between those of the film's equilibria with its two neighbouring solids. In rev-vdW-DF2's tests of this slab with Cl, CO and an adatom, a finer k-mesh than the energies' moved an energy of adsorption by up to 0.01 eV (0.8%), a wider cell (where the site was the same) by 0.009 eV (0.7%), and more held layers by 0.03 eV (2.3%), where the percentages are of those energies' mean size.", "method": "Plane-wave PAW DFT in our DFT code. rev-vdW-DF2 made the structures and vibrations, from starts that learned potentials proposed, and r²SCAN+rVV10, optB88-vdW and RPBE are single points on those structures. optB88-vdW is close kin to rev-vdW-DF2, so their agreement shows little. RPBE has no dispersion, so it binds large fragments too weakly, to the slab and to each other. A star marks what is adsorbed. Energies are electronic, with no zero-point energy unless they say so. PET-MAD ran with D3 dispersion. The slab is Ni56Si64, with its lowest 68 atoms held, in a cell of 1.54 nm² by 27.5 Å, with a dipole correction. Its k-mesh is 2×2 shifted for structures and 3×3 shifted for energies, which are extrapolated from a Gaussian smearing of 0.2 eV. Each energy had a search for lower electronic states. rev-vdW-DF2's also tested for a magnet, and the other methods have spin only where it found one. In a bond or a structure the slab's atoms are marked (s) and the layer's (l), and z is from the slab's highest atom under the layer alone. Atoms count as bonded within 1.22 times the sum of their covalent radii plus 0.1 Å, and hollows of different stacking aren't told apart. Wavenumbers are with the slab held still, so by the reduced mass the stretch of a bond to one of its atoms is too low, by up to about half where that atom is much the lighter. The layer is held still too, so the stretch of a heavy atom's bond to one of its light atoms can be several times too low. The layer's copies are spectators, and whatever the equation names is added to them. Every structure has that same count, which stay whole on the slab but are arranged anew, and its energy is taken against the layer alone, as its own search arranged it, which needn't be the lowest way. What is added can squeeze the spectators into the rest of a small cell, which can cost more than on a wide face at this coverage. Only a metal atom that is added, bare or in a complex, may bond to spectators, and not if one of its ligands is their like. Any other bond to one counts as another species, and so as another step. Whether such a layer would form, or last at a process's temperature, isn't tested here. Each reactant and product is at its lowest found, in a cell of its own with the whole layer. But Ni(acac)2* was sought by landing the free molecule, so a lower form may lie behind a barrier. A path may pass through such a form, and the values still count from the given one.", "the_layer_alone_in_rev-vdW-DF2": {"copies_by_their_bonds": {"I to 1 Si": 4, "I to 1 Ni and 1 Si": 2}}, "search": "The learned potential PET-MAD began 18 scans and 40 guesses with the bonds half made, tried tops in 160 further arrangements of the spectators, and refined the lowest. DFT tried 3 of its lowest paths, and a lower one may exist. Moves between sites, of the spectators too, are taken to be faster than the step.", "known_errors": ["Against 15 barriers of small molecules on Ru, Rh, Ir and NiAl, derived from measurements (three are those of functionals that match molecular beams, one of them RPBE), the mean absolute error was 0.41 eV (46% of the mean size) in rev-vdW-DF2, 0.50 (55%) in r²SCAN+rVV10, 0.35 (39%) in optB88-vdW and 0.16 (18%) in RPBE. On average rev-vdW-DF2 put the 7 from the gas 0.56 eV (77%) too low, the 5 splittings on the surface 0.29 eV (31%) too low and the 3 recombinations 0.28 eV (22%) too high. In rev-vdW-DF2, 29 differences between them of over 0.2 eV (0.87 on average) were 58% off, and 86% had the right sign. So rev-vdW-DF2 missed our pass mark (0.2 eV and 25%, with differences under 50% off and 85% right in sign). RPBE met it. Trends between faces are barely tested. No measured case had a halogen, a precursor or a large ligand, or was on Mo or a silicide.", "In all 26 whole reactions that were checked against tabulated enthalpies (of metal halides, carbonyls and RuO₄), all four methods put the way from the gaseous precursor to the film too far uphill, by a mean 1.6 to 1.9 eV a molecule (47% to 57% of the mean size). Their spread doesn't show this error, and how it's shared among the steps is unknown.", "That check is of clean faces. Among spectators only two values were checked, water's binding among O on Ru and CO's barrier to burning among O on Rh (with 0.44 of a layer, against the measured 0.5), and the mean absolute error was 0.18 eV (20% of the mean size) in rev-vdW-DF2, 0.33 (37%) in r²SCAN+rVV10, 0.18 (21%) in optB88-vdW and 0.27 (30%) in RPBE. These are too few for a pass.", "A lower arrangement may exist. A fragment that is no step's reactant has seldom had such a start.", "Of 161 random states and tops on covered faces, a search twice as long from another seed found one lower by over 0.1 eV for 29 (18%), by 1.12 eV at most, and only a higher one for 25. It found one for 1 of the 2 that had none.", "In 14 random cases with no spin in the narrower cells, VASP's r²SCAN+rVV10 gave the saddles' heights over their two ends within 0.008 eV of this program's on average (1.0% of their mean size), and 0.04 eV at worst."], "outcome": "The top is a saddle that was converged on DFT's forces, with a negative curvature along its mode. DFT relaxations from its two sides gave the structures before and after it. Those could stop at 0.05 eV/Å, so either may be a shelf and no true minimum.", "top_above_the_reactants_eV": {"covered": {"rev-vdW-DF2": 1.54, "r²SCAN+rVV10": 1.56, "optB88-vdW": 1.56, "RPBE": 1.54, "range": "0.02 eV, 1% of their mean size (0.02 eV without RPBE)"}, "clean": {"rev-vdW-DF2": 0.47, "r²SCAN+rVV10": 0.49, "optB88-vdW": 0.64, "RPBE": 0.74}}, "top_above_the_free_molecule_eV": {"covered": {"rev-vdW-DF2": -0.52, "r²SCAN+rVV10": -0.77, "optB88-vdW": -0.66, "RPBE": 3.21, "range": "3.98 eV, 309% of their mean size (0.25 eV without RPBE)", "signs": "differ, but only by RPBE's"}, "clean": {"rev-vdW-DF2": -2.0, "r²SCAN+rVV10": -2.37, "optB88-vdW": -2.01, "RPBE": 0.74}}, "rise_of_the_top_from_the_clean_face_eV": {"rev-vdW-DF2": 1.48, "r²SCAN+rVV10": 1.6, "optB88-vdW": 1.35, "RPBE": 2.47, "range": "1.12 eV, 65% of their mean size (0.25 eV without RPBE)", "signs": "agree"}, "entrance": "PET-MAD pressed the molecule through the layer onto the slab and lifted it off in several ways, and DFT relaxed only the highest point of the lowest one or two, with the height of its centre held and springs that keep its bonds from stretching far, which can raise it. A point whose layer then moved by over 0.8 Å is passed over, so the easiest way in may be lower. It lay 5.1 Å from the slab, and at -0.27 eV against the free molecule in rev-vdW-DF2. So no clear barrier over the gas was seen, but the potential may hide one further in. The layer moved by up to 0.3 Å in that relaxation, so a point further in may lie higher.", "rates": {"about": "By transition-state theory, at kT/h over the highest in free energy of the top and the two sides, with no tunnelling, diffusion or count of equivalent paths. Where two fragments meet, a constant is per site, and is to be multiplied by both coverages. The adsorbate's atoms vibrate harmonically on a rigid slab, with imaginary modes and those under 50 cm⁻¹ raised to that, which understates the entropy of what is loosely bound. They leave out the layer's own vibrations and the entropy of its arrangements. The products apart have no energy here, so no rise to them is counted.", "°C": [200, 300, 400], "forward": {"rev-vdW-DF2_zero_point_change_to_the_top_eV": -0.18, "rev-vdW-DF2_prefactor_over_the_top_at_300_°C_per_s": "1.6e+13", "log10_rate_constant_per_s": {"rev-vdW-DF2": [-1.4, 1.2, 3.1], "r²SCAN+rVV10": [-1.6, 1.0, 2.9], "optB88-vdW": [-1.6, 1.1, 3.0], "RPBE": [-1.4, 1.2, 3.1], "range": [0.2, 0.2, 0.2], "range_without_RPBE": [0.2, 0.2, 0.2]}}, "from_the_gas": {"about": "Of an ideal gas that is trapped at every collision, and then either leaves or takes this step, on 15 sites a nm². It assumes a free way to where the path begins, which may be a ready hole in the layer, so the real chance may be orders of magnitude lower.", "collisions_per_site_and_s_at_10_Pa": [5000.0, 4600.0, 4200.0], "log10_chance_per_collision_if_the_way_in_is_free": {"rev-vdW-DF2": [-1.2, -2.3, -3.1], "r²SCAN+rVV10": [0.0, -0.4, -1.3], "optB88-vdW": [-0.2, -1.2, -2.1], "RPBE": [-40.9, -35.1, -31.1], "range": [40.9, 34.7, 29.8], "range_without_RPBE": [1.2, 1.9, 1.8]}}}, "in_rev-vdW-DF2": {"apart": {"Ni(acac)2*": "Ni to 2 Ni and 2 Si; C to 1 Si; O to 2 Si; O to 1 Si (×2)"}, "along_the_path": {"before": {"eV_against_the_top_on_the_structures_mesh": -1.32, "parting_C2–H3_Å": 1.1, "bonded": "Ni to 1 Ni and 2 Si; C to 1 Ni; O to 1 Si (×3)"}, "top": {"eV_against_the_top_on_the_structures_mesh": 0.0, "parting_C2–H3_Å": 1.79, "bonded": "Ni to 1 Ni and 2 Si; C to 1 Ni (×2); H to 1 Ni and 1 Si; O to 1 Si (×3)"}, "after": {"eV_against_the_top_on_the_structures_mesh": -1.2, "parting_C2–H3_Å": 2.6, "bonded": "Ni to 1 Ni and 2 Si; C to 1 Ni (×2); H to 1 Si; O to 1 Si (×3)"}}, "at_the_top": {"bonds_to_the_slab_Å": {"Ni1–Si(s)": [2.27, 2.44], "Ni1–Ni(s)": [2.51], "C2–Ni(s)": [2.33], "H3–Si(s)": [1.56], "H3–Ni(s)": [1.83], "C6–Ni(s)": [2.18], "O7–Si(s)": [1.73], "O15–Si(s)": [1.71], "O21–Si(s)": [1.77]}, "own_bonds_Å": {"C2–C6": 1.39, "C6–O7": 1.38, "Ni1–C8": 2.08, "C6–C8": 1.49, "Ni1–C10": 2.24, "C8–C10": 1.41, "C10–C11": 1.5, "C10–O15": 1.37, "C16–C20": 1.49, "Ni1–O21": 2.2, "C20–O21": 1.33, "C20–C22": 1.38, "C22–C24": 1.43, "C24–C25": 1.51, "Ni1–O29": 2.01, "C24–O29": 1.26}, "bader_charge_e": -2.59, "bader_charges_e": {"Ni1": 0.28, "C2": -0.1, "C6": 0.46, "O7": -1.33, "C8": -0.11, "C10": 0.5, "C11": 0.05, "O15": -1.33, "C16": 0.01, "C20": 0.6, "O21": -1.35, "C22": -0.04, "C24": 0.84, "C25": 0.0, "O29": -1.12}, "work_function_eV": {"the_layer_alone": 4.93, "with_it": 4.15}, "wavenumbers_cm-1": "380i 65 78 89 105 109 121 143 146 149 160 175 185 196 204 213 222 240 254 270 280 300 304 317 367 410 429 458 470 495 500 526 534 568 581 606 635 650 793 797 813 865 879 890 911 921 974 982 989 995 998 1010 1011 1125 1172 1192 1228 1252 1313 1330 1336 1339 1351 1394 1396 1409 1414 1416 1422 1435 1447 1504 1582 1642 2882 2927 2942 2994 2999 3001 3006 3039 3053 3054 3056 3099 3143", "to_the_nearest_spectators_Å": ["H14–I(l) 2.94", "H4–I(l) 2.94", "O7–I(l) 3.09"], "structure_Å": "Ni1 0.00 0.00 1.23; C2 -4.23 -0.49 2.07; H3 -5.09 0.53 0.87; H4 -5.14 -1.10 2.10; H5 -4.23 0.43 2.65; C6 -3.04 -1.07 1.67; O7 -3.09 -2.37 1.22; C8 -1.77 -0.50 2.21; H9 -1.34 -1.13 3.00; C10 -1.67 0.89 2.42; C11 -1.28 1.47 3.74; H12 -2.20 1.88 4.19; H13 -0.87 0.71 4.41; H14 -0.57 2.30 3.63; O15 -2.36 1.80 1.66; C16 2.39 -3.50 2.86; H17 1.85 -4.30 2.34; H18 3.38 -3.41 2.38; H19 2.54 -3.79 3.91; C20 1.70 -2.19 2.77; O21 1.16 -1.83 1.60; C22 1.70 -1.31 3.82; H23 2.10 -1.69 4.76; C24 1.57 0.11 3.71; C25 2.04 0.94 4.88; H26 3.14 0.90 4.94; H27 1.72 1.98 4.77; H28 1.65 0.53 5.83; O29 1.18 0.73 2.69; Si(s) -1.25 -0.52 -0.59; Ni(s) -0.19 1.60 -0.69; Si(s) 1.75 0.56 -0.37; Ni(s) -3.75 -0.15 -0.18; Si(s) -5.80 1.05 -0.42; Si(s) -3.99 -2.56 -0.25; Si(s) -2.38 1.73 -0.05; Si(s) 1.34 -2.24 -0.12; I(l) -0.58 4.82 2.11; I(l) -7.99 -0.45 2.35; I(l) -1.10 -4.31 2.58"}}, "notes": ["Ni(acac)2* is bound differently on the clean face (Ni to 1 Si; C to 1 Si; O to 1 Si (×2)), so the two faces' values are of unlike states.", "The two faces' tops are bound in unlike ways, so their difference includes a change of path.", "In RPBE the reactant lies above the free molecule at this structure, so barriers and rates from that state mean little there."], "run_times": ["a search for a fragment's layers with the learned potential PET-MAD (136 atoms): 3,030 s on 16 vCPUs (AMD EPYC).", "anneals by molecular dynamics, and relaxations with a learned potential, and not DFT (126 atoms): 107 s on one shared H100.", "relaxations with a learned potential, and not DFT (126 atoms): 1 s on one shared H100.", "rev-vdW-DF2 relaxation of a slab in our DFT code, 4 runs (126 atoms): 106 to 313 s each on 16 vCPUs (AMD EPYC, Intel Xeon).", "rev-vdW-DF2 single point on a slab in our DFT code, with a search for lower electronic states, 4 runs (126 to 155 atoms): 160 to 1,051 s each on 16 vCPUs (AMD EPYC, Intel Xeon).", "a search for a fragment's poses with the learned potential PET-MAD (149 atoms): 3,573 s on 16 vCPUs (AMD EPYC).", "a search for a step's saddles with the learned potential PET-MAD, 2 runs (149 to 155 atoms): 3,534 to 4,270 s each on 16 vCPUs (AMD EPYC, Intel Xeon).", "a search for a fragment's poses among spectators with the learned potential PET-MAD (155 atoms): 2,375 s on 16 vCPUs (AMD EPYC).", "rev-vdW-DF2 search for a saddle and its ends in our DFT code, with the learned potential PET-MAD choosing the steps (155 atoms): 3,807 s on 16 vCPUs (Intel Xeon).", "r²SCAN+rVV10 single point on a slab in our DFT code, with a search for lower electronic states, 2 runs (126 to 155 atoms): 347 to 626 s each on 16 vCPUs (AMD EPYC, Intel Xeon).", "optB88-vdW single point on a slab in our DFT code, with a search for lower electronic states, 2 runs (126 to 155 atoms): 107 to 118 s each on 16 vCPUs (AMD EPYC).", "RPBE single point on a slab in our DFT code, with a search for lower electronic states, 2 runs (126 to 155 atoms): 102 to 290 s each on 16 vCPUs (Intel Xeon).", "rev-vdW-DF2 force constants of an adsorbate by finite differences in our DFT code, 5 runs (155 atoms): 1,541 to 2,444 s each on 16 vCPUs (Intel Xeon)."]}